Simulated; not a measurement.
{"formula": "Bi4Ta3O14", "space_group": "C2/c", "property": "magnetic moments under pressure", "method": {"name": "r²SCAN, from cells of slightly less and more volume with the shape and atoms relaxed, at 0 K", "program": "dft", "known_error": "In our tests of r²SCAN on three strongly magnetic metals, the net moment's fall with pressure was within 12% of the measured one in two of them, but three times too small in YFe₂, and in 29 crystals whose d ln m/d ln V was 1 or more, another meta-GGA found no magnetic order in half, and typically differed by a factor of two in the rest."}, "notes": ["The values leave out spin–orbit coupling.", "The remaining notes are on the crystal's structure and ground state.", "Without a U, r²SCAN can turn an insulating oxide or halide with moments into a metal.", "r²SCAN can give a metal moments that are too large, or that the real one lacks, and can choose the wrong order."], "caution": "Some of these results are doubtful; see the notes after them.", "structure": {"cell": {"a": 13.142, "b": 7.599, "c": 12.045, "beta": 101.78}, "sites": [["Bi", "8f", 0.1129, 0.1394, 0.4708], ["Bi", "8f", 0.1194, 0.395, 0.0091], ["Ta", "4e", 0, 0.8493, 0.25], ["Ta", "8f", 0.2469, 0.1142, 0.2414], ["O", "8f", 0.0036, 0.1298, 0.9152], ["O", "8f", 0.0224, 0.3913, 0.4223], ["O", "8f", 0.1103, 0.045, 0.2732], ["O", "8f", 0.1112, 0.3205, 0.78], ["O", "8f", 0.2047, 0.3476, 0.5867], ["O", "8f", 0.2057, 0.3612, 0.216], ["O", "8f", 0.2091, 0.0602, 0.0837]], "relaxed_in": "r²SCAN", "starting_structure": "a calculated one from the Materials Project"}, "values": {"log_moment_slope_with_log_volume": null, "hydrostatic_bulk_modulus_GPa": 98.6}, "ground_state": {"method": "r²SCAN", "program": "dft", "energy_above_hull_meV_per_atom": 69, "magnetic_order": "ferromagnetic", "kind_of_order_is_decided_in_this_method": false}, "notes_on_the_results": {"notes": ["With 2% less and more volume (steps of 0.02 in ln V), and the shape and atoms relaxed, in the same magnetic order, the pressure changes by +2.25 and −1.69 GPa, which is a bulk modulus of 98.6 GPa. Each 1% of volume changes a by 0.22%, b by 0.28% and c by 0.48%, and the angles too.", "The integral of the spin density's size, which is 0.05 μB per atom, changes by −1.69% when squeezed and by +1.00% when stretched. Those make no single slope, as where the spin state changes. The squeezed side alone gives a d ln m/d ln V of 0.85 and the stretched side 0.50, and neither counts as a result.", "Its elastic constants didn't settle whether the structure is mechanically stable, and these results are for it with its symmetry kept.", "The remaining notes are on the crystal's structure and ground state.", "The magnetic order is undecided, since the lowest states are too close to rank with confidence.", "The ground state's Fermi level lies about 0.3 eV below a gap of about 3.3 eV, with 2 holes between them for every 42 atoms. A functional without exact exchange, or a high symmetry, can spread out a carrier that the real crystal traps."]}, "run_times": {"this_property": ["r²SCAN relaxation in a fixed cell, 9 runs (42 atoms, 192 k-points, spin-polarised): from 3.4 min (5 steps) to 48 min (7 steps) on 16 vCPUs, summing to 2.1 h."]}}